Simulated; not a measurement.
{"material": "amorphous Ge₂₆Si₅Se₆₉", "family": "selector and phase-change alloys", "design": {"base": "Se", "second": "Ge", "second_percent": 26, "third": "Si", "third_percent": 5, "fourth": null, "fourth_percent": 0}, "nominal_atomic_percent": {"Ge": 26.0, "Se": 69.0, "Si": 5.0}, "method": "One cell of this glass, which learned potentials quenched from the melt and DFT then relaxed. One cell's values scatter about the glass's. The melts were cooled under a load, which was chosen to bring six trial glasses near their measured densities. So fast a quench leaves more disorder than a real glass has, and the composition may really crystallise or unmix. VASP then calculated the cells in r²SCAN+rVV10 at one k-point, without spin. A cell counts as relaxed if no force is over 0.15 eV/Å. A learned potential proposes how the ions follow a strain or a field, and directions in which it slides are pinned. That can leave one cell's modulus a fifth too high. The moduli are Voigt's averages, an upper bound. Neighbours are counted within 0.4 Å of the sum of their covalent radii but not across four-membered rings, and their means are over the atoms. The mean bond length averages each kind of bond's median. The formation energy is from the elements' crystals and molecules, whose runs had their own cutoff and k-meshes, with no correction. The electrons' responses are plain r²SCAN's. The spectrum is of independent electrons on a finer mesh, with the empty bands raised by HSE06's shift. Tauc's line is fitted where α is 100,000 to 400,000 per cm. The index is at 1550 nm, from that spectrum alone. The index leaves out the defects' absorption, below the Tauc gap or under 0.25 eV in r²SCAN. A nearly gapless cell's index can be a fifth from the others'.", "check_against_measurements": {"summary": "Against measurements on chalcogenide films and glasses, this method's mean error, and its root-mean-square error in a change, were: density 3% low and 4% (32 cases, and 1 with no value); Young's modulus 14% low and 20% (32 cases); index 7% high and 11% (18 cases); dielectric constant κ 4% high and 24% (8 cases, and 2 with no value); Tauc gap 22% low and 29% (27 cases). Over amorphous materials of all sorts, they were 1% high and 2% for 50 bond lengths, and 1% high and 13% for 53 coordination numbers. Between like materials the Tauc gap did no better than predicting no change. There were too few cases to judge dielectric constant κ. No formation energy or thermal conductivity was compared.", "properties": {"density": {"bar": "met", "least_change_taken_as_resolved": "10%"}, "Young's modulus": {"bar": "missed, with an error in a change of 20%, against a bar of 13% and 44% for predicting no change", "least_change_taken_as_resolved": "22%"}, "refractive index": {"bar": "missed, with an error in a change of 11%, against a bar of 3.5% and 22% for predicting no change", "least_change_taken_as_resolved": "13%"}, "mean bond length": {"bar": "missed, with an error in a change of 2.7% among films, against a bar of 2% and 22% for predicting no change", "least_change_taken_as_resolved": "4%"}, "mean coordination number": {"bar": "missed, with an error in a change of 13% (15% among films), against a bar of 10% and 69% for predicting no change", "least_change_taken_as_resolved": "17%"}}, "failed": {"Tauc gap, between like materials": "an error in a change of 29%, against a bar of 9% and 24% for predicting no change"}}, "atoms_in_the_cell": {"Ge": 26, "Se": 69, "Si": 5}, "density_g_per_cm3": 4.028, "youngs_modulus_gpa": 14.262, "mean_coordination": 2.62, "mean_bond_length_angstrom": 2.368, "formation_energy_ev_per_atom": -0.206, "bulk_modulus_gpa": 11.499, "shear_modulus_gpa": 5.514, "failures": [], "structure_from_the_learned_potential": {"cubic_cell_side_angstrom": 14.463, "positions_angstrom": {"Ge": [[9.131, 6.617, 2.881], [9.609, 1.041, 12.324], [5.167, 14.429, 8.005], [3.536, 13.661, 4.799], [13.745, 2.658, 8.026], [4.659, 9.732, 13.806], [9.119, 5.295, 9.321], [10.809, 9.361, 4.474], [1.605, 10.132, 12.157], [12.308, 1.24, 2.244], [13.528, 6.323, 10.141], [1.391, 9.038, 8.592], [12.484, 0.235, 12.992], [10.054, 7.926, 14.1], [7.694, 8.447, 8.509], [3.668, 12.938, 13.009], [7.262, 8.243, 12.097], [5.371, 0.749, 2.912], [9.04, 11.523, 6.867], [10.423, 12.81, 3.457], [6.188, 6.124, 0.129], [8.333, 5.247, 6.149], [7.966, 14.245, 9.102], [12.604, 8.914, 11.935], [4.332, 7.395, 7.591], [13.912, 13.94, 9.598]], "Se": [[0.642, 5.808, 0.732], [0.833, 3.038, 9.799], [10.986, 10.252, 6.668], [4.986, 8.656, 11.74], [8.773, 3.538, 7.642], [2.73, 4.152, 2.941], [3.591, 9.603, 7.887], [7.203, 0.563, 7.008], [6.008, 5.095, 5.63], [8.537, 8.635, 3.976], [2.235, 13.374, 0.384], [4.155, 2.082, 8.475], [7.397, 5.202, 1.933], [9.372, 13.252, 1.367], [11.584, 4.665, 9.604], [7.773, 1.294, 13.85], [11.071, 7.142, 1.608], [12.41, 7.601, 4.916], [9.385, 7.085, 7.415], [13.85, 2.907, 3.074], [8.748, 9.166, 10.516], [1.581, 11.224, 3.203], [7.565, 1.6, 3.252], [14.273, 8.039, 3.579], [10.457, 2.546, 1.615], [11.868, 0.06, 4.276], [4.081, 5.259, 14.002], [7.385, 5.882, 12.506], [13.175, 14.106, 0.745], [4.11, 1.491, 4.789], [4.97, 12.892, 3.063], [1.584, 8.169, 10.835], [13.127, 11.684, 9.336], [12.772, 6.599, 12.735], [12.476, 4.539, 7.418], [9.857, 4.921, 4.361], [10.363, 6.131, 12.567], [0.829, 7.063, 7.351], [7.939, 9.084, 14.262], [0.036, 14.32, 11.863], [13.906, 10.635, 12.88], [6.998, 10.246, 7.162], [2.83, 11.813, 11.092], [1.376, 9.406, 4.713], [11.673, 10.862, 2.871], [2.656, 5.78, 8.099], [12.292, 0.874, 8.559], [0.107, 10.848, 7.687], [3.53, 7.742, 2.38], [8.57, 1.739, 10.314], [10.817, 9.909, 13.128], [4.815, 1.875, 0.93], [12.339, 8.466, 9.662], [9.744, 12.72, 8.817], [5.961, 13.281, 9.932], [5.23, 7.272, 5.405], [5.563, 8.316, 1.204], [1.563, 13.915, 8.563], [4.14, 12.657, 6.85], [1.217, 13.216, 4.358], [5.661, 11.886, 13.833], [8.477, 12.558, 4.808], [3.9, 0.693, 12.249], [6.063, 6.832, 9.128], [0.91, 2.265, 6.343], [1.282, 2.536, 14.087], [2.383, 9.58, 14.318], [10.66, 13.376, 12.206], [11.556, 2.372, 12.618]], "Si": [[8.798, 0.987, 1.422], [0.946, 3.666, 1.591], [2.831, 5.808, 1.383], [1.935, 1.679, 8.322], [2.979, 1.006, 14.332]]}}, "structure_relaxed_by_dft": {"cubic_cell_side_angstrom": 14.554, "positions_angstrom": {"Ge": [[9.033, 6.602, 2.813], [9.742, 0.968, 12.354], [5.266, 14.509, 8.082], [3.604, 13.849, 4.895], [13.97, 2.707, 8.005], [4.503, 9.719, 14.052], [9.35, 4.956, 9.365], [10.845, 9.311, 4.439], [1.517, 10.376, 12.126], [12.386, 1.049, 2.261], [13.684, 6.666, 10.3], [1.472, 9.256, 8.463], [12.651, 0.217, 13.046], [10.046, 7.912, 14.07], [7.71, 8.456, 8.64], [3.73, 13.011, 13.121], [7.242, 8.236, 12.207], [5.444, 0.744, 2.944], [9.105, 11.478, 6.842], [10.424, 12.748, 3.433], [6.056, 6.514, 0.146], [8.623, 5.287, 6.2], [8.111, 14.296, 9.094], [12.618, 9.099, 12.063], [4.377, 7.417, 7.491], [14.102, 14.092, 9.634]], "Se": [[0.331, 5.633, 1.027], [0.938, 3.078, 9.82], [11.063, 10.215, 6.636], [4.904, 8.503, 12.041], [9.262, 3.427, 7.43], [2.626, 4.145, 3.147], [3.687, 9.675, 7.648], [7.277, 0.592, 7.051], [6.276, 4.948, 5.944], [8.581, 8.613, 4.015], [2.264, 13.421, 0.384], [4.286, 2.09, 8.539], [7.129, 5.419, 2.148], [9.398, 13.228, 1.339], [11.89, 4.79, 9.641], [7.889, 1.168, 13.873], [10.974, 6.942, 1.446], [12.542, 7.61, 4.748], [9.5, 7.037, 7.699], [13.919, 2.608, 3.257], [8.562, 9.431, 10.625], [1.595, 11.523, 3.325], [7.661, 1.565, 3.182], [14.378, 8.376, 3.542], [10.562, 2.413, 1.66], [11.906, 14.409, 4.274], [3.866, 5.334, 14.308], [7.722, 5.901, 12.239], [13.248, 14.049, 0.709], [4.361, 1.54, 4.922], [4.93, 12.991, 3.112], [1.57, 8.45, 10.73], [13.375, 11.809, 9.433], [13.132, 6.937, 12.805], [12.761, 4.638, 7.457], [10.064, 5.1, 4.357], [10.107, 6.265, 12.32], [0.838, 7.272, 7.279], [7.89, 8.93, 14.425], [0.13, 14.538, 11.906], [13.909, 10.943, 12.847], [7.085, 10.187, 7.149], [2.922, 11.964, 11.15], [1.294, 9.72, 4.847], [11.666, 10.816, 2.81], [2.587, 5.962, 8.139], [12.502, 0.922, 8.529], [0.092, 11.036, 7.612], [3.032, 7.853, 2.491], [8.775, 1.697, 10.312], [10.839, 9.996, 13.344], [4.789, 1.943, 1.038], [12.304, 8.695, 9.777], [9.869, 12.753, 8.728], [6.108, 13.347, 9.984], [5.271, 6.954, 5.312], [5.097, 8.553, 1.603], [1.687, 14.042, 8.653], [4.213, 12.755, 6.915], [1.263, 13.557, 4.434], [5.642, 11.828, 13.949], [8.483, 12.513, 4.797], [3.944, 0.713, 12.424], [5.993, 6.909, 9.177], [1.104, 2.283, 6.365], [1.239, 2.461, 14.365], [2.166, 9.759, 14.31], [10.87, 13.431, 12.18], [11.649, 2.34, 12.754]], "Si": [[8.883, 0.886, 1.377], [0.869, 3.545, 1.818], [2.593, 5.778, 1.51], [2.063, 1.715, 8.382], [2.998, 0.996, 14.512]]}}, "run_times": ["melt and quench on a learned NEP in LAMMPS, and an anneal on PET-MAD-S 1.6, 6 runs (100 atoms): 707 to 730 s each on 4 vCPUs (Intel Xeon).", "r²SCAN+rVV10 relaxation in VASP, 6 runs (100 atoms): 490 to 1,233 s each on 16 vCPUs (AMD EPYC, Intel Xeon).", "r²SCAN response to a field in VASP, 4 runs (100 atoms): 1,312 to 2,384 s each on 16 vCPUs (AMD EPYC, Intel Xeon).", "r²SCAN+rVV10 force constants in VASP, 4 runs (100 atoms): 502 to 695 s each on 16 vCPUs (AMD EPYC, Intel Xeon).", "r²SCAN+rVV10 elastic constants in VASP, 6 runs (100 atoms): 730 to 1,146 s each on 16 vCPUs (AMD EPYC, Intel Xeon).", "HSE06 levels in VASP, 4 runs (100 atoms): 155 to 227 s each on 16 vCPUs (AMD EPYC, Intel Xeon).", "r²SCAN optical spectrum in VASP, 4 runs (100 atoms): 433 to 689 s each on 16 vCPUs (AMD EPYC, Intel Xeon)."]}